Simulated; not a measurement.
{"formula": "SnRuSe", "space_group": "P2_1/c", "property": "optical response and colour of a metal", "method": {"name": "r²SCAN", "program": "dft", "known_error": "In our tests on 21 metals, its reflectance near 633 nm missed the measured one by 4 percentage points in the median, but by 19 to 28 in copper, TiN and AuAl₂, and in an earlier test by 38 in VN."}, "notes": ["The spectrum is that of independent particles, without local fields or spin–orbit coupling. The free electrons' damping isn't calculated, but taken as 0.1 eV. The transitions between bands are smeared by 0.1 eV, and their lifetimes, which would smooth peaks and dips, are left out.", "A reflectance is a flat surface's at normal incidence, and the colour is that of its mirror reflection in daylight. They and ε are means over polarisations. The film is free-standing and has that mean ε, and the sunlight is AM1.5G. The sphere is far smaller than the wavelength, and a value for a range is a mean over photon energy.", "The lowest plasmon is taken as the first energy at which ε₁ rises through zero with an ε₂ under 2, or under 5 if that zero is sharp. The strongest peak of energy loss can lie far higher. Over 8 eV ε₁ often grazes zero, so the plasmon can be many eV wide, and another zero could have counted. Its energy hasn't been tested against measurement."], "values": {"unscreened_plasma_energy_of_free_electrons_eV": 2.59, "least_unscreened_plasma_energy_over_polarisations_eV": 2.13, "polarisation_of_plasmon_and_onset": "in the direction in which the crystal conducts best", "lowest_plasmon_eV": 18.86, "interband_onset_eV": null, "reflectance_percent": {"450 nm": 45, "550 nm": 44, "633 nm": 42, "650 nm": 42}, "permittivity_at_633_nm": {"ε1": 11, "ε2": 13}, "interband_ε2": {"0.5 eV": 52, "0.75 eV": 24, "1 eV": 18, "1.25 eV": 13, "1.5 eV": 12, "2 eV": 13, "3 eV": 17, "5 eV": 10}, "colour_CIELAB": {"L*": 72, "a*": -1, "b*": -2, "C*": 2}, "sunlight_absorbed_by_an_opaque_piece_percent": 53, "daylight_through_a_10_nm_film_percent": 28, "width_of_hyperbolic_range_eV": 0.0, "absorption_of_a_small_sphere_in_water_um2_per_um3": {"400 to 700 nm": 9.7, "700 to 1350 nm": 6.9}, "mean_interband_ε2_from_800_to_2500_nm": 21}, "structure": {"cell": {"a": 6.462, "b": 6.33, "c": 6.465, "beta": 112.68}, "sites": [["Sn", "4e", 0.1309, 0.1391, 0.3768], ["Ru", "4e", 0.3006, 0.5077, 0.3126], ["Se", "4e", 0.3476, 0.6352, 0.6793]], "relaxed_in": "r²SCAN", "starting_structure": "a calculated one from the Alexandria database"}, "ground_state": {"method": "r²SCAN", "program": "dft", "energy_above_hull_meV_per_atom": 88, "magnetic_order": "none"}, "notes_on_the_results": {"notes": ["The free electrons' plasma energy is 2.59 eV (2.9 along b, 2.7 along a and 2.1 perpendicular to the ab plane). The plasmon is given for light polarised in the direction in which the crystal conducts best. That polarisation's ε₁ first rises through zero at 1.08 eV, but with an ε₂ of 18 that is too damped to count as a plasmon. The lowest zero that is sharp, or has little loss, is the plasmon at 18.86 eV.", "Up to 8 eV, the mean ε₂ of the transitions between bands has a local peak of 19 at 3.3 eV. For light polarised in the direction in which the crystal conducts best, the ε₂ of the transitions between bands is already over 1 at 0.3 eV, the lowest energy that is looked at, so no onset is given. A clear window, in which it stays under 1 just above the plasmon, is looked for only where the plasmon lies under 5 eV.", "At 633 nm, depending on the polarisation, the reflectance runs from 40 to 44%, a contrast of 4 points.", "Between 0.5 and 5 eV, a small sphere of it in water absorbs with its most prominent peak at 1.28 eV, where its cross-section for each volume is 8.1 μm² per μm³ and ε is 2.6 + 10i for the polarisation that absorbs most. By 5 eV that cross-section has risen further, to 54. The sphere's plasmon needs ε₁ near −3.5 and a small ε₂.", "From 3.76 eV to 4.40 eV, ε₁ is negative for one polarisation and positive for another, and that is the widest of several such stretches. But to count as hyperbolic it has to be larger in size than ε₂ in both, and no such range is 0.05 eV wide. Within that stretch it comes nearest at 3.99 eV, where ε is −2.7 + 18i at 53° from a and 2.3 + 15i at 30° from c."]}, "run_times": {"this_property": ["r²SCAN single point with independent-particle optics (12 atoms, 240 k-points, 120-point k-mesh for the optics, 184 bands, k·p interpolation between the k-points): 43 s on 16 vCPUs (AMD EPYC)."]}}